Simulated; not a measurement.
{"formula": "ScAu2Sn", "space_group": "Cmcm", "property": "electric field gradients and quadrupole couplings", "method": {"name": "r²SCAN", "program": "dft", "known_error": "These runs use's own PAW data, which differ from the ground state's."}, "notes": ["The gradients are for atoms at rest. Vzz is the tensor's principal value of largest size. A coupling is the size of eQVzz/h, for the isotope's tabulated quadrupole moment Q (Stone, IAEA, INDC(NDS)-0833, 2021).", "Spin–orbit coupling is left out, which can move the gradients at and beside Au and Sn. In our tests it moved some heavy elements' by next to nothing, and Bi's in Bi₂Se₃ by over half."], "caution": "Some of these results are doubtful; see the notes after them.", "structure": {"cell": {"a": 3.615, "b": 12.615, "c": 7.16}, "sites": [["Sc", "4c", 0, 0.0328, 0.25], ["Au", "8f", 0, 0.3912, 0.0414], ["Sn", "4c", 0, 0.76, 0.25]], "relaxed_in": "r²SCAN", "starting_structure": "a calculated one from the Alexandria database"}, "values": {"sites": {"Sc": {"Vzz_1e21_V_per_m2": 2.28, "asymmetry": 0.63, "isotope": "45Sc", "quadrupole_coupling_size_MHz": 12.1, "highest_NQR_line_MHz": 2.49}, "Au": {"Vzz_1e21_V_per_m2": 12.5, "asymmetry": 0.48, "Vzz_axis": "along a", "isotope": "197Au", "quadrupole_coupling_size_MHz": 165, "highest_NQR_line_MHz": 85.7}, "Sn": {"Vzz_1e21_V_per_m2": -12.1, "asymmetry": 0.66}}}, "ground_state": {"method": "r²SCAN", "program": "dft", "energy_above_hull_meV_per_atom": 84, "magnetic_order": "none"}, "notes_on_the_results": {"notes": ["By Löwdin's projections in the DFT code, Au's d orbitals hold 9.62 electrons, and dxy + dx²−y² − (dxz + dyz)/2 − dz² is −0.01, with z along the axis of Vzz. These counts move charge from anions to cations, so they compare only between sites with like neighbours, and to about 0.03 electron. A positive imbalance makes Vzz more positive, but uneven p orbitals, which aren't counted, often outweigh it.", "The gradient at Au is less sure than the known error says. Those of linear gold(I) were 11 to 38% too small, and those of square-planar gold(III) up to 1.9 mm/s off, most of all where the measured one is near zero.", "At Sc and Sn, a coarser mesh of k-points may change the gradient by up to a quarter, or by 0.04 × 10²¹ V/m² where it is small."]}, "run_times": {"this_property": ["r²SCAN single point with electric field gradients (8 atoms, 2,700 k-points): 2.1 min on 4 vCPUs (Intel Xeon).", "r²SCAN single point with electric field gradients on a coarser k-mesh as a check (8 atoms, 1,260 k-points): 53 s on 4 vCPUs (Intel Xeon).", "r²SCAN single point (8 atoms, 540 k-points): 18 s on 4 vCPUs (AMD EPYC).", "Together these used 13 vCPU-minutes."]}}